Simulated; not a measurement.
{"formula": "Rb2AmP4O12", "space_group": "I-4", "property": "orbital make-up of the electronic states", "method": {"name": "r²SCAN, with Löwdin's projections of the states", "program": "our DFT code", "known_error": "In our tests on 61 crystals, our DFT code and VASP agreed within 0.05 eV on a centre and 1 point on a share nine times in ten, but another choice of orbitals often changes a share by 10 to 60% of itself, and typically moves a centre by 0.1 eV, or by 0.3 for an early metal's d and 0.7 for a metal's p."}, "notes": ["Our DFT code projects the states on free atoms' orbitals, made orthogonal by Löwdin's method, and our own script averages over energy, so counts and shares are approximate.", "A shell's centre is the mean energy of the middle 80% of its filled states, over all its element's atoms, and its marks are the means around their 10% and 90% points. Its count includes its share of the bonds, so a formally empty shell has one too.", "Energies are from the valence-band top, and states are counted down to −12 eV, or −17 for Rb 4p. A shell may have gaps between its marks, so its centre is a mean and needn't be a level. Weight in a distant band can pull a mark far out, and the centre too.", "In reality the 5f states of Am are much changed by spin–orbit coupling and by correlation, which are left out, so their figures are only a rough guide.", "The shares of the highest filled and the lowest empty state are means over any states that are degenerate with them. Those within 0.3 eV can differ, since a flatter band nearby can outweigh that state.", "The d shell of Am is wide enough to take in part of the neighbours' states, so its weight in the filled states can be too high.", "These states are calculated without spin–orbit coupling, which would split Rb 4p.", "The remaining notes are on the crystal's structure and ground state.", "Nearly all the compounds of Am from which the hull is built are copies of like elements' compounds, so a missing competing phase is likelier than usual.", "A partly filled 5f shell has several states in r²SCAN, and a calculation can end in one that is up to 0.1 eV per atom above the lowest, with another gap and another ranking of the magnetic orders. In our tests against measurement, r²SCAN bound trivalent americium too weakly, by about 0.8 eV for each Am atom, and tetravalent by 0.4. So it can make americium divalent where it really isn't.", "The ground state's moments on americium are the spins alone, without the orbital moments that spin–orbit coupling brings. In trivalent americium, the usual kind, the orbital moment cancels the spin, so americium may really have no moment.", "r²SCAN puts the filled 5f levels of americium too high and the empty ones too low, so the real gap may be much wider than r²SCAN's, as it was by 1.5 to 2 eV in our tests of three dioxides.", "The ground state's two gaps alone don't show whether spin–orbit coupling has inverted the bands.", "With spin–orbit coupling a gap in r²SCAN is usually too narrow, unless the bands are inverted, so it needn't be nearer the real one than the gap without.", "r²SCAN can choose the wrong magnetic order, or give one to a crystal that really has none."], "caution": "Some of these results are doubtful; see the notes after them.", "structure": {"cell": {"a": 7.591, "c": 10.359}, "sites": [["Rb", "4e", 0, 0, 0.1729], ["Am", "2c", 0, 0.5, 0.25], ["P", "8g", 0.157, 0.2142, 0.5311], ["O", "8g", 0.0501, 0.8093, 0.5652], ["O", "8g", 0.1224, 0.6863, 0.0444], ["O", "8g", 0.1859, 0.7498, 0.3439]], "relaxed_in": "r²SCAN", "starting_structure": "a guess, made by putting other elements into another crystal's structure, with its cell estimated from like compounds, by learned potentials and a fit to DFT's volumes"}, "values": {"filled_shells": {"Rb 4p": {"electrons_per_atom": 6.0, "centre_eV": -13.31, "lower_mark_eV": -13.6, "upper_mark_eV": -12.9}, "Am 6d": {"electrons_per_atom": 0.8, "centre_eV": -8.05, "lower_mark_eV": -10.3, "upper_mark_eV": -5.1}, "Am 5f": {"electrons_per_atom": 7.0, "centre_eV": -0.12, "lower_mark_eV": -0.2, "upper_mark_eV": 0.0}, "P 3p": {"electrons_per_atom": 0.8, "centre_eV": -9.16, "lower_mark_eV": -10.7, "upper_mark_eV": -6.6}, "O 2p": {"electrons_per_atom": 4.5, "centre_eV": -7.51, "lower_mark_eV": -10.3, "upper_mark_eV": -5.8}}, "shares_within_0.3_eV_of_the_valence_band_top_percent": {"Am 5f": 98, "O 2p": 1, "Am 6d": 1, "the rest": 1}, "shares_within_0.3_eV_of_the_conduction_band_bottom_percent": {"O 2p": 3, "Am 5f": 1, "the rest": 95}, "shares_of_the_highest_filled_state_percent": {"Am 5f": 93, "O 2p": 2, "Am 6d": 2, "the rest": 3}, "shares_of_the_lowest_empty_state_percent": {"Am 5f": 2, "O 2p": 2, "the rest": 96}, "other_spins_edge_below_the_valence_band_top_eV": 5.66, "other_spins_edge_above_the_conduction_band_bottom_eV": 0.11, "top_and_bottom_have_opposite_spins": false}, "ground_state": {"method": "r²SCAN", "program": "our DFT code", "energy_above_hull_meV_per_atom": 42, "magnetic_order": "ferromagnetic", "kind_of_order_is_decided_in_this_method": false}, "notes_on_the_results": {"notes": ["What a shell has below the lowest energy that is counted, as in the 2s bands of N, O and F, is left out, so its count can be short. That limit may run through a band here, so the marks and centres of P 3p and O 2p may depend on it.", "The highest energy at which Rb 4p holds most of the states is −13.12 eV, and the next band begins 0.05 eV above that.", "The rest of the states lies in shells that aren't named, such as most elements' outer s, or in no orbital, as between the atoms. At the conduction-band bottom it is so large that the named shells are a poor description. Most metals' empty p shells aren't projected on, so their neighbours' counts and shares take in part of that weight.", "The remaining notes are on the crystal's structure and ground state.", "The magnetic order is undecided, since the lowest states are too close to rank with confidence. The spins lie 7.5 Å or more apart and hardly couple, so they would be paramagnetic at all but the lowest temperatures.", "The gap depends on the order: in r²SCAN and on the same k-points, another state, with opposed spins and no net moment, has a gap that is 0.06 eV wider."]}, "run_times": {"this_property": ["Our DFT code, r²SCAN single point with density of states (19 atoms, 6×6×6 k-mesh, 11×11×11 k-mesh for the density of states, spin-polarised): 3.2 min on 16 vCPUs (Intel Xeon)."]}}